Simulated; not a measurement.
{"material": "amorphous SiO₂/largely crystalline HfO₂ with an oxide layer of 75% Tc and 25% Na", "family": "dipole layers between amorphous silica and largely crystalline hafnia", "design": {"dopant": "Na", "codopant": "Tc", "share": 75}, "added_cations_1e14_per_cm2": {"Na": 1.81, "Tc": 5.44}, "method": "Learned potentials made this structure. NEP89 quenched the two films, and PET-MAD relaxed them, and then, with every mass set to 25 u, melted the middle of the stack at 5000 K, held it at 3200 K for 4.5 ps, cooled it to 1400 K in 9 ps and then to 100 K, and relaxed it. r²SCAN at 500 eV (PAW, Γ point, dipole correction) then relaxed it for up to 12 steps, towards 0.12 eV/Å. Atoms tagged 0 stayed where the potentials put them, and those tagged 2 moved as one body. The undoped stacks' and crystalline oxides' values were calculated beforehand in the DFT code, with the same PAW files. A threshold shift is the vacuum step of a blank, which is the same stack with a layer of HfO₂, less this stack's. In trials with Tc alone, no chain of bonds joined the silica to the hafnia in 8 of 11 cells. The shift of such a cell is that of two separate faces with the oxide between them, and not of a bonded gate stack.", "check_against_measurements": "This method missed its check: for six elements, differences between mean shifts were 0.32 V off, where 0.25 was allowed and predicting no change gives 0.44. That supports a large change's direction, and not its size. The other quantities are unchecked. No measured shift was compared for Na. No measured shift was compared for Tc.", "limits": "There is no silicon channel, gate metal or fixed charge, and the layer was put at the interface by hand. The potentials have no explicit long-range electrostatics. PET-MAD's energies favour large dipoles more than r²SCAN's do, so it probably exaggerates differences between layers. The slab's free faces can set its gap. The melt's height is fixed by an assumed volume for each oxide, which the added thickness mostly repeats.", "note": "This is one small glass. Its step scatters from glass to glass by 0.6 to 1.2 V, depending on the layer, so only the mean of many is a prediction. A state's shares are as the DFT code divides it among the atoms, and another division would give other shares.", "zero_of_the_shifts": "The blank only adds HfO₂ to HfO₂, which should shift nothing, yet its vacuum step lies 0.26 ± 0.05 V from that of the stack with no layer, for an unknown cause. So the zero of these shifts is unsure by about that much, and those from the blank were mostly more negative than the measured ones.", "r2SCAN": {"vacuum_step_hafnia_less_silica_eV": -0.541, "slab_gap_eV": 0.285, "highest_filled_state_shares": {"Si": 0.0, "O": 0.41, "Hf": 0.04, "Tc": 0.55, "Na": 0.0}, "lowest_empty_state_shares": {"Si": 0.0, "O": 0.47, "Hf": 0.02, "Tc": 0.51, "Na": 0.0}, "threshold_shift_V": -0.699, "largest_force_left_eV_per_angstrom": 0.081, "dopants": {"Na": {"effective_coordination_number": 4.64, "oxygen_bond_angstrom": 2.464, "share_of_its_oxygens_on_Si": 0.1, "share_of_its_oxygens_on_Hf": 0.3}, "Tc": {"effective_coordination_number": 4.15, "oxygen_bond_angstrom": 1.759, "share_of_its_oxygens_on_Si": 0.0, "share_of_its_oxygens_on_Hf": 0.48}}, "Si_O_Si_bridges": 47, "oxygens_on_one_Si": 2, "O_O_bonds": 1}, "structure_from_the_learned_potentials": {"cell_angstrom": [10.5, 10.5, 31.0], "elements": "Si Si O O O O Si Si O Si Si Si O O Si O O O O O Si Si Si O Si Si O O Si Si O Si O O O O O Si Si O O O O O O O O O O O Si O Si O O O Si O O O Si O O O O O O O O Si Si O O O O O Hf Hf Hf O O O Hf O O O O O Hf O Hf O Hf O O O O Hf O O Hf O Hf Hf Hf O O Hf Hf O Hf O O O O O Hf O O O O O Hf Hf Hf O Hf O Hf O O O O O O Hf O O O O O Hf O Hf O Tc Na O O O O Na O O O O Tc Tc Tc O O O Tc O O O O O O O O O Tc O", "tags": "111011101000100000101010100111110001000011100110010010100101111001100101112111111212122221212121122212221112112222121112212121122211112222221121111111111111111111111111111111", "positions_angstrom": [[1.875, 0.03, 12.032], [8.139, 1.025, 9.04], [1.921, 5.734, 9.409], [2.651, 1.291, 7.043], [5.554, 8.748, 12.094], [9.498, 1.147, 12.84], [3.968, 8.35, 12.052], [8.625, 1.405, 5.934], [8.19, 9.371, 12.092], [2.862, 2.906, 6.974], [1.826, 6.92, 8.326], [10.411, 3.842, 5.884], [3.652, 6.84, 12.631], [6.499, 3.457, 7.207], [7.624, 4.631, 7.251], [4.256, 3.054, 6.052], [7.015, 5.874, 6.427], [8.949, 10.359, 5.511], [7.269, 6.847, 12.347], [7.37, 8.236, 5.385], [9.366, 10.43, 11.725], [3.783, 0.12, 7.081], [2.741, 4.39, 9.785], [3.461, 9.398, 6.05], [7.057, 8.285, 11.64], [7.291, 8.768, 8.592], [8.755, 1.414, 7.577], [8.208, 4.626, 13.221], [9.23, 3.574, 12.498], [7.829, 3.898, 10.044], [8.451, 2.164, 12.884], [3.981, 5.249, 12.364], [2.096, 7.242, 5.18], [6.136, 8.044, 7.702], [7.091, 1.838, 5.448], [2.831, 4.231, 13.028], [9.135, 4.276, 6.797], [0.604, 6.722, 5.668], [6.324, 7.329, 6.238], [3.176, 3.6, 8.432], [1.985, 1.57, 12.608], [0.366, 9.886, 12.089], [7.461, 2.374, 9.63], [7.843, 4.937, 8.815], [9.776, 2.42, 5.302], [7.29, 8.062, 10.043], [1.543, 8.397, 8.964], [1.421, 3.504, 6.467], [3.222, 7.095, 7.503], [9.23, 3.844, 10.888], [3.409, 7.758, 6.025], [8.639, 8.682, 7.632], [6.912, 5.278, 12.466], [4.869, 7.239, 5.516], [3.594, 8.274, 10.485], [10.0, 7.893, 5.403], [8.78, 8.806, 5.984], [2.197, 0.06, 10.445], [7.026, 10.352, 8.839], [6.744, 4.509, 11.056], [1.742, 3.166, 12.327], [5.423, 5.027, 13.087], [1.824, 3.424, 10.727], [5.224, 0.85, 6.856], [3.758, 9.966, 8.542], [0.294, 3.629, 12.944], [3.959, 4.876, 10.772], [0.204, 5.249, 5.047], [0.657, 6.54, 7.285], [2.745, 9.31, 9.581], [5.748, 2.313, 6.335], [9.189, 0.47, 10.19], [3.571, 5.899, 21.578], [2.205, 10.03, 17.947], [7.885, 2.437, 25.948], [3.622, 7.931, 17.595], [7.437, 6.105, 20.698], [4.763, 4.148, 21.806], [4.678, 7.698, 21.862], [5.944, 7.633, 20.246], [2.178, 7.63, 15.205], [2.635, 5.942, 25.941], [10.105, 7.624, 21.855], [10.327, 2.44, 25.89], [3.579, 2.343, 22.024], [7.887, 5.936, 25.942], [2.629, 9.441, 25.945], [10.281, 7.693, 23.934], [9.032, 7.689, 25.52], [0.514, 1.018, 19.996], [6.445, 9.437, 24.42], [0.978, 2.374, 22.212], [9.033, 0.686, 25.522], [0.962, 5.938, 22.215], [7.558, 4.184, 24.131], [4.294, 3.33, 17.249], [8.581, 0.358, 20.618], [3.779, 0.688, 25.52], [5.031, 0.687, 23.936], [7.56, 0.685, 24.134], [2.17, 2.314, 20.463], [5.032, 7.686, 23.933], [3.779, 7.69, 25.517], [3.781, 4.189, 25.522], [10.181, 0.778, 21.85], [5.036, 9.769, 18.657], [10.301, 8.889, 18.244], [1.196, 5.942, 24.414], [6.966, 9.417, 20.187], [8.957, 2.438, 22.035], [6.445, 5.936, 24.419], [7.559, 7.688, 24.132], [5.031, 4.187, 23.937], [10.282, 0.688, 23.935], [0.478, 9.446, 22.234], [10.328, 5.941, 25.887], [1.979, 5.994, 20.257], [6.394, 4.872, 17.628], [3.212, 0.419, 20.216], [2.309, 7.692, 24.126], [2.31, 0.691, 24.129], [6.023, 0.737, 20.48], [6.444, 2.434, 24.42], [7.465, 2.289, 20.598], [1.193, 9.442, 24.415], [6.231, 2.696, 22.183], [4.6, 0.51, 21.918], [10.323, 9.442, 25.89], [1.196, 2.44, 24.417], [2.634, 2.441, 25.946], [8.372, 4.218, 20.386], [4.742, 8.862, 15.183], [8.912, 5.913, 22.106], [5.822, 4.837, 20.162], [5.07, 9.437, 25.888], [9.032, 4.185, 25.518], [5.076, 2.437, 25.894], [5.078, 5.941, 25.893], [7.88, 9.437, 25.953], [2.31, 4.19, 24.131], [6.132, 5.957, 22.327], [9.997, 4.206, 21.77], [10.282, 4.186, 23.932], [9.512, 0.297, 18.642], [2.081, 2.289, 18.257], [3.751, 7.664, 15.88], [6.087, 0.544, 17.103], [7.77, 9.891, 18.379], [6.164, 9.395, 22.244], [8.596, 2.125, 18.574], [3.863, 3.445, 19.939], [2.058, 5.232, 15.156], [0.485, 7.272, 20.122], [8.654, 6.568, 18.862], [4.368, 6.087, 15.653], [6.326, 2.814, 18.824], [10.052, 7.152, 17.994], [7.643, 3.425, 17.523], [4.817, 4.329, 18.508], [2.653, 1.068, 15.76], [10.5, 0.932, 16.89], [3.615, 5.594, 18.672], [3.366, 9.471, 19.027], [9.569, 7.118, 16.393], [7.232, 2.556, 16.131], [8.377, 8.122, 20.952], [2.979, 9.503, 12.702], [3.112, 8.056, 20.096], [3.622, 9.337, 22.248], [1.084, 4.153, 20.308], [8.993, 4.397, 17.248], [1.13, 3.299, 15.861], [1.495, 1.86, 16.681], [0.982, 6.146, 18.005]]}, "structure_after_r2SCAN": {"cell_angstrom": [10.5, 10.5, 31.0], "elements": "Si Si O O O O Si Si O Si Si Si O O Si O O O O O Si Si Si O Si Si O O Si Si O Si O O O O O Si Si O O O O O O O O O O O Si O Si O O O Si O O O Si O O O O O O O O Si Si O O O O O Hf Hf Hf O O O Hf O O O O O Hf O Hf O Hf O O O O Hf O O Hf O Hf Hf Hf O O Hf Hf O Hf O O O O O Hf O O O O O Hf Hf Hf O Hf O Hf O O O O O O Hf O O O O O Hf O Hf O Tc Na O O O O Na O O O O Tc Tc Tc O O O Tc O O O O O O O O O Tc O", "tags": "111011101000100000101010100111110001000011100110010010100101111001100101112111111212122221212121122212221112112222121112212121122211112222221121111111111111111111111111111111", "positions_angstrom": [[1.852, 0.011, 12.024], [8.135, 1.026, 9.042], [1.916, 5.728, 9.398], [2.651, 1.291, 7.043], [5.534, 8.708, 12.083], [9.48, 1.145, 12.816], [3.941, 8.319, 12.066], [8.625, 1.405, 5.934], [8.159, 9.377, 12.08], [2.862, 2.906, 6.974], [1.826, 6.92, 8.326], [10.411, 3.842, 5.884], [3.576, 6.804, 12.586], [6.499, 3.457, 7.207], [7.624, 4.631, 7.251], [4.256, 3.054, 6.052], [7.015, 5.874, 6.427], [8.949, 10.359, 5.511], [7.283, 6.832, 12.323], [7.37, 8.236, 5.385], [9.351, 10.417, 11.715], [3.783, 0.12, 7.081], [2.725, 4.38, 9.794], [3.461, 9.398, 6.05], [7.04, 8.272, 11.635], [7.291, 8.768, 8.592], [8.755, 1.414, 7.577], [8.184, 4.612, 13.218], [9.21, 3.575, 12.491], [7.815, 3.897, 10.045], [8.436, 2.152, 12.854], [3.939, 5.218, 12.375], [2.096, 7.242, 5.18], [6.136, 8.044, 7.702], [7.091, 1.838, 5.448], [2.819, 4.172, 12.997], [9.135, 4.276, 6.797], [0.604, 6.722, 5.668], [6.324, 7.329, 6.238], [3.176, 3.6, 8.432], [1.943, 1.549, 12.59], [0.342, 9.863, 12.072], [7.452, 2.376, 9.616], [7.843, 4.937, 8.815], [9.776, 2.42, 5.302], [7.293, 8.059, 10.036], [1.542, 8.399, 8.951], [1.421, 3.504, 6.467], [3.222, 7.095, 7.503], [9.216, 3.847, 10.882], [3.409, 7.758, 6.025], [8.639, 8.682, 7.632], [6.886, 5.273, 12.465], [4.869, 7.239, 5.516], [3.587, 8.279, 10.486], [10.0, 7.893, 5.403], [8.78, 8.806, 5.984], [2.175, 0.052, 10.436], [7.026, 10.352, 8.839], [6.727, 4.497, 11.055], [1.719, 3.148, 12.317], [5.4, 5.047, 13.08], [1.784, 3.411, 10.709], [5.224, 0.85, 6.856], [3.758, 9.966, 8.542], [0.269, 3.623, 12.94], [3.945, 4.851, 10.773], [0.204, 5.249, 5.047], [0.657, 6.54, 7.285], [2.742, 9.307, 9.582], [5.748, 2.313, 6.335], [9.187, 0.469, 10.18], [3.619, 5.513, 21.531], [2.114, 9.664, 17.985], [7.905, 2.046, 25.873], [3.553, 7.634, 17.42], [7.489, 5.71, 20.648], [4.798, 3.76, 21.726], [4.714, 7.307, 21.771], [6.008, 7.239, 20.179], [1.804, 7.547, 15.211], [2.655, 5.55, 25.866], [10.209, 7.204, 21.749], [10.347, 2.049, 25.816], [3.626, 1.955, 21.963], [7.907, 5.544, 25.868], [2.648, 9.05, 25.87], [10.3, 7.301, 23.859], [9.051, 7.298, 25.445], [0.574, 0.622, 19.93], [6.464, 9.046, 24.345], [1.03, 1.973, 22.154], [9.052, 0.295, 25.448], [0.992, 5.539, 22.176], [7.578, 3.792, 24.056], [4.401, 2.926, 17.191], [8.65, -0.055, 20.562], [3.799, 0.297, 25.446], [5.051, 0.296, 23.861], [7.58, 0.293, 24.059], [2.206, 1.938, 20.405], [5.051, 7.295, 23.859], [3.799, 7.299, 25.442], [3.801, 3.798, 25.447], [10.238, 0.379, 21.777], [5.075, 9.338, 18.571], [10.309, 8.443, 18.11], [1.215, 5.551, 24.339], [7.046, 9.008, 20.126], [9.018, 2.05, 21.945], [6.465, 5.545, 24.344], [7.579, 7.297, 24.057], [5.051, 3.796, 23.862], [10.302, 0.297, 23.86], [0.534, 9.045, 22.162], [10.348, 5.55, 25.813], [2.133, 5.573, 20.084], [6.567, 4.483, 17.505], [3.294, 0.062, 20.123], [2.329, 7.301, 24.051], [2.33, 0.3, 24.054], [6.098, 0.348, 20.363], [6.464, 2.043, 24.346], [7.54, 1.894, 20.517], [1.212, 9.05, 24.34], [6.265, 2.284, 22.098], [4.675, 0.154, 21.818], [10.343, 9.05, 25.815], [1.216, 2.049, 24.342], [2.654, 2.05, 25.871], [8.432, 3.84, 20.301], [4.519, 8.225, 14.853], [8.963, 5.529, 22.037], [5.877, 4.432, 20.102], [5.09, 9.046, 25.813], [9.052, 3.794, 25.443], [5.096, 2.046, 25.819], [5.097, 5.55, 25.819], [7.9, 9.046, 25.878], [2.33, 3.799, 24.056], [6.177, 5.569, 22.259], [10.061, 3.835, 21.688], [10.302, 3.795, 23.857], [9.583, -0.084, 18.58], [2.108, 1.944, 18.158], [3.411, 7.27, 15.721], [6.174, 0.392, 17.311], [7.846, 9.516, 18.326], [6.228, 9.024, 22.165], [8.684, 1.726, 18.534], [3.81, 3.128, 19.892], [1.069, 5.173, 15.381], [0.563, 6.814, 19.996], [8.707, 6.161, 18.775], [3.695, 5.606, 15.5], [6.424, 2.44, 18.744], [10.083, 6.719, 17.877], [7.762, 3.1, 17.464], [4.866, 3.897, 18.469], [2.687, 0.646, 15.711], [10.543, 0.57, 16.798], [3.624, 5.245, 18.643], [3.394, 9.092, 18.926], [9.61, 6.633, 16.261], [7.365, 2.213, 16.084], [8.465, 7.711, 20.86], [2.952, 9.485, 12.691], [3.185, 7.648, 20.002], [3.704, 8.972, 22.135], [1.121, 3.764, 20.249], [9.21, 3.945, 17.215], [1.179, 2.897, 15.719], [1.536, 1.491, 16.592], [1.03, 5.735, 17.848]]}, "run_times": ["melt and quench of 2 cells with the learned potential PET-MAD, 64 runs (174 atoms): 2,402 to 5,936 s each on 4 vCPUs (AMD EPYC, Intel Xeon).", "r²SCAN relaxation, 128 runs (174 atoms): 200 to 1,229 s each on 16 vCPUs (AMD EPYC, Intel Xeon).", "HSE06 single point, 3 runs (174 atoms): 1,116 to 1,695 s each on 16 vCPUs (Intel Xeon)."]}